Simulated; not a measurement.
{"formula": "YPt2In", "space_group": "P2_1/m", "property": "electric field gradients and quadrupole couplings", "method": {"name": "r²SCAN", "program": "dft", "known_error": "These runs use's own PAW data, which differ from the ground state's."}, "notes": ["The gradients are for atoms at rest. Vzz is the tensor's principal value of largest size. A coupling is the size of eQVzz/h, for the isotope's tabulated quadrupole moment Q (Stone, IAEA, INDC(NDS)-0833, 2021). A site's number counts its element's sites in the structure's order.", "Spin–orbit coupling is left out, which can move the gradients at and beside Pt and In. In our tests it moved some heavy elements' by next to nothing, and Bi's in Bi₂Se₃ by over half."], "caution": "Some of these results are doubtful; see the notes after them.", "values": {"sites": {"Y": {"Vzz_1e21_V_per_m2": 0.7, "asymmetry": 0.47}, "Pt1": {"Vzz_1e21_V_per_m2": 12.5, "asymmetry": 0.92, "Vzz_axis": "towards a neighbouring Pt"}, "Pt2": {"Vzz_1e21_V_per_m2": 14.6, "asymmetry": 0.61, "Vzz_axis": "at 65° to its shortest bond (to In)"}, "In": {"Vzz_1e21_V_per_m2": -4.3, "asymmetry": 0.4, "isotope": "115In", "quadrupole_coupling_size_MHz": 80.2, "highest_NQR_line_MHz": 13.2}}}, "structure": {"cell": {"a": 5.66, "b": 4.353, "c": 6.981, "beta": 110.13}, "sites": [["Y", "2e", 0.2278, 0.25, 0.4289], ["Pt", "2e", 0.6585, 0.25, 0.8225], ["Pt", "2e", 0.6697, 0.25, 0.2634], ["In", "2e", 0.1732, 0.25, 0.9107]], "relaxed_in": "r²SCAN", "starting_structure": "a calculated one from the Alexandria database"}, "ground_state": {"method": "r²SCAN", "program": "dft", "energy_above_hull_meV_per_atom": 38, "magnetic_order": "none"}, "notes_on_the_results": {"notes": ["By Löwdin's projections in the DFT code, Pt1's d orbitals hold 9.08 electrons, and dxy + dx²−y² − (dxz + dyz)/2 − dz² is −0.07, with z along the axis of Vzz; Pt2's d orbitals hold 9.08 electrons, and dxy + dx²−y² − (dxz + dyz)/2 − dz² is −0.08, with z along the axis of Vzz. These counts move charge from anions to cations, so they compare only between sites with like neighbours, and to about 0.03 electron. A positive imbalance makes Vzz more positive, but uneven p orbitals, which aren't counted, often outweigh it.", "The gradient at Pt1 and Pt2 is what is left of large parts that cancel.", "At Y and In, a coarser mesh of k-points may change the gradient by up to a quarter, or by 0.04 × 10²¹ V/m² where it is small.", "We haven't compared a gradient at Pt1 and Pt2 with measurement, so the known error doesn't cover it.", "Where the asymmetry is near 1, Vzz's sign and axis say little.", "The remaining notes are on the crystal's structure and ground state.", "The crystal lies 38 meV per atom above another structure of this formula, one from the Materials Project in space group P6_3/mmc."]}, "run_times": {"this_property": ["r²SCAN single point with electric field gradients (8 atoms, 2,464 k-points): 84 s on 16 vCPUs (Intel Xeon).", "r²SCAN single point with electric field gradients on a coarser k-mesh as a check (8 atoms, 1,188 k-points): 1.7 min on 4 vCPUs (Intel Xeon).", "r²SCAN single point (8 atoms, 560 k-points): 11 s on 16 vCPUs (AMD EPYC).", "Together these used 32 vCPU-minutes."]}}